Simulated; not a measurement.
{"formula": "CaWO4", "space_group": "I4_1/amd", "property": "large polarons", "method": {"name": "r²SCAN, by Fröhlich's model and Feynman's solution of it, from the band masses, the Born charges and the vibrations at Γ", "program": "dft", "known_error": "In our tests on six simple semiconductors and halides, the electrons' coupling lay within 20% of the value that follows from measurements in five (listed by Devreese, arXiv:cond-mat/0004497) and was half of it in CuCl (whose measured phonon we took from memory), and holes, edges of d or f bands and compounds of Pb, Bi or Po weren't tested."}, "notes": ["Spin–orbit coupling is left out. Where an edge is made of the levels of W, other than s levels, it can change that carrier's mass severalfold, and the other values change with the mass.", "Masses are in electron masses, at the polar phonons' energy from each band edge, and α is the Fröhlich coupling. The model leaves out short-range forces, which can trap a carrier whatever its α.", "The remaining notes are on the crystal's structure and ground state.", "In a wide-gap oxide of Ti, V, Nb, Ta, Mo or W, the gap in r²SCAN is typically 0 to 15% below the measured edge of absorption, by our tests."], "caution": "Some of these results are doubtful; see the notes after them.", "structure": {"origin_choice": 2, "cell": {"a": 7.367, "c": 6.648}, "sites": [["Ca", "4a", 0, 0.75, 0.125], ["W", "4b", 0, 0.25, 0.375], ["O", "16h", 0, 0.06, 0.2103]], "relaxed_in": "r²SCAN", "starting_structure": "a guess, made by putting other elements into a known structure and scaling its cell"}, "values": {"electron_frohlich_coupling": 3.41, "electron_polaron_binding_meV": 191, "electron_polaron_mass_m_e": 2.5, "hole_frohlich_coupling": 8.56, "hole_polaron_binding_meV": null, "hole_polaron_mass_m_e": null, "mean_longitudinal_polar_phonon_meV": 53}, "ground_state": {"method": "r²SCAN", "program": "dft", "energy_above_hull_meV_per_atom": 55, "magnetic_order": "none"}, "notes_on_the_results": {"notes": ["ε∞ is 3.10 and ε₀ is 7.84, and 1/ε∞ − 1/ε₀, as a mean over directions, is 0.191. The longitudinal polar modes that screen most lie between 31 and 116 meV. One mean stands for them only roughly.", "Electrons, at Γ: the conductivity mass is 1.2, and α uses ⟨√m⟩² = 1.2. Summed over the polar modes, α is 3.41, and with a mean phonon of 53 meV the length √(ħ/2mω) is 7.8 Å. The polaron is bound by 191 meV, and its mass is 2.5.", "Holes, at Γ: the conductivity mass is 6.4, and α uses ⟨√m⟩² = 7.2. Summed over the polar modes, α is 8.56, and with a mean phonon of 53 meV the length √(ħ/2mω) is 3.2 Å. The polaron is bound by 568 meV, and its mass is 330. The polaron's binding and mass count as no value, since so strongly coupled a carrier may well trap itself and hop, which a large polaron's model doesn't describe.", "The remaining notes are on the crystal's structure and ground state.", "The crystal lies 55 meV per atom above another structure of this formula, a measured one (COD 9009627) in space group I4_1/a."]}, "run_times": {"this_property": ["r²SCAN DFPT Γ-point phonons, permittivity and Born charges with their ground state (12 atoms, 45 k-points, further k-points of its own for the field's response): 12 s on 16 vCPUs (AMD EPYC).", "r²SCAN single point with band energies (12 atoms, 45 k-points, bands at 49 k-points): 13 s on 4 vCPUs (Intel Xeon).", "Together these used 4.1 vCPU-minutes."]}}